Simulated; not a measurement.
{"formula": "Cs2CuCl4", "space_group": "Pnma", "property": "relaxed structure and ground state", "method": {"name": "optB88-vdW", "program": "VASP 6.6.1", "in_general": "The crystal is relaxed with density functional theory in VASP, a plane-wave PAW code, using optB88-vdW, a nonlocal van der Waals functional, with spin. DFT starts from a learned potential's guess (PET-MAD or PET-OMat) where that lies near the starting structure, and from the starting structure too where the guess goes far. A few collinear magnetic orders are tried wherever a moment survives, and the relaxation keeps the starting symmetry unless such an order lowers it. All this is at 0 K, for perfectly ordered crystals, without zero-point energy, spin–orbit coupling or a Hubbard U. VASP gives the energies, forces and stresses, and our own optimiser moves the atoms and the cell, with the stress corrected for the finite cutoff."}, "structure": {"cell": {"a": 9.721, "b": 7.52, "c": 12.242}, "sites": [["Cs", "4c", 0.01, 0.25, 0.1691], ["Cs", "4c", 0.1317, 0.25, 0.6056], ["Cu", "4c", 0.2298, 0.25, 0.9187], ["Cl", "4c", 0.0005, 0.25, 0.878], ["Cl", "4c", 0.3502, 0.25, 0.0777], ["Cl", "8d", 0.2077, 0.019, 0.3574]], "relaxed_in": "optB88-vdW", "starting_structure": "a measured one from the Crystallography Open Database", "before_relaxation": {"space_group": "Pnma", "cell": {"a": 9.76, "b": 7.609, "c": 12.397}, "sites": [["Cs", "4c", 0.0056, 0.25, 0.1748], ["Cs", "4c", 0.134, 0.25, 0.6032], ["Cu", "4c", 0.2305, 0.25, 0.9181], ["Cl", "4c", 0.0054, 0.25, 0.8812], ["Cl", "4c", 0.343, 0.25, 0.0751], ["Cl", "8d", 0.2063, 0.0112, 0.3556]]}}, "values": {"volume_Å3_per_atom": 31.96, "density_g_per_cm3": 3.5, "formation_energy_eV_per_atom": -1.638, "band_gap_eV": 0.32, "least_direct_gap_eV": 0.32, "magnetic_order": "antiferromagnetic", "net_spin_moment_μB_per_formula_unit": 0.0, "largest_atomic_spin_moment_μB": 0.49}, "measured": ["Measured at an unlisted temperature: a = 9.760 Å, b = 7.609 Å and c = 12.397 Å (McGinnety, Journal of the American Chemical Society 94, 8406, 1972; COD 4124510). The relaxed volume is 2.8% smaller. In the measured cell, the relaxed fractional coordinates put every atom within 0.09 Å of its measured place."], "notes_on_the_results": {"notes": ["Relaxed Cs₂CuCl₄: space group Pnma, 28 atoms in the primitive cell, 31.96 Å³ per atom, 3.50 g/cm³", "Neighbours: Cs1 has 9 Cl at 3.43 to 3.81 Å and 1 Cu at 3.74 Å. Cs2 has 11 Cl at 3.54 to 4.00 Å and 2 Cu at 3.92 and 3.95 Å. Cu has 4 Cl (2 at 2.24, 1 at 2.27 and 1 at 2.28 Å) [CuCl₄, with angles of 98, 101, 129 and 134°]. Cl1 has 1 Cu at 2.28 Å and 5 Cs at 3.56 to 3.81 Å. Cl2 has 1 Cu at 2.27 Å and 5 Cs at 3.47 to 3.78 Å. Cl3 has 1 Cu at 2.24 Å and 5 Cs at 3.43 to 4.00 Å.", "DFT ends in this structure both from the starting structure and from a learned potential's guess.", "Formation energy: −1.638 eV per atom, from bcc Cs (space group Im-3m), fcc Cu (space group Fm-3m) and Cl₂ molecules.", "Magnetism: undecided, since the lowest states are too close to rank with confidence. One has a net moment of 1.0 μB per formula unit, and the results here are for another, which is antiferromagnetic, with no net moment. Spins are opposed in all of the Cu–Cu pairs at 6.17 Å and in none at 6.38 Å. The spins form alternating (010) layers, 3.8 Å apart. The moments within atomic spheres, whose radii are about 0.4 of each atom's shortest bond and so grow with it, are Cu ±0.49, Cl1 ±0.08, Cl2 ±0.09, Cl3 ±0.09 μB. With these spins parallel, the net moment is 1.00 μB per formula unit, which counts the spin outside the spheres too.", "No state is clearly lower than this one, of those found from ten collinear starts. On the structure relaxed from parallel spins, rougher runs with fewer k-points give the states these energies in meV per Cu, by the share of Cu–Cu pairs that are opposed: half at 6.17 Å and all at 6.38 Å, −1.6; half at 6.17 Å and half at 6.38 Å, −1.6; half at 6.17 Å and none at 6.38 Å, −1.4; this order (all at 6.17 Å and none at 6.38 Å), −1.0; parallel, 0. With the full k-points, and relaxed only where that promised a gain, this state lies 1.0 meV per Cu below parallel spins. Relaxing this order promised next to no gain, so its structure is the one to which the parallel start relaxed. The gap depends on the order: in optB88-vdW and on the same k-points, the other state, with a net moment of 1.0 μB per formula unit, has a gap that is 0.09 eV narrower. In the rougher runs, an opposed order at −1.6 meV per Cu has a gap in optB88-vdW that is 0.20 eV wider than parallel spins'. The list leaves out further states, from −0.9 up.", "Band gap (optB88-vdW): 0.32 eV, direct, at Γ. The valence bands are as high at the zone-boundary point k = (0, 0, 0.5), to within 0.01 eV. Here k is in the reciprocal axes of the conventional cell."]}, "run_times": {"this_calculation": ["The learned potential PET-MAD, first guess at the structure, which DFT may not use (28 atoms): 10 s on 4 vCPUs (AMD EPYC).", "VASP, optB88-vdW single point, 20 runs: from 89 s (28 atoms, 12 k-points, light settings) to 27 min (56 atoms, 18 k-points, spin-polarised) on 32 vCPUs, summing to 3.1 h.", "The learned potential PET-OMat, finite-difference Hessian to precondition DFT's relaxation, 2 runs (28 atoms): 12 to 15 s each on 4 vCPUs (AMD EPYC).", "VASP, optB88-vdW relaxation, 2 runs (28 atoms, spin-polarised): 27 min (8 k-points, 4 steps) and 56 min (24 k-points, 9 steps) on 32 vCPUs.", "VASP, optB88-vdW single point with band energies (28 atoms, 36 k-points, bands at 73 k-points, spin-polarised): 24 min on 32 vCPUs (AMD EPYC).", "Together these used 156 vCPU-hours."]}}